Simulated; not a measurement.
{"formula": "BiScO3", "space_group": "R-3", "property": "orbital make-up of the electronic states", "method": {"name": "r²SCAN, with Löwdin's projections of the states", "program": "our DFT code", "known_error": "In our tests on 61 crystals, our DFT code and VASP agreed within 0.05 eV on a centre and 1 point on a share nine times in ten, but another choice of orbitals often changes a share by 10 to 60% of itself, and typically moves a centre by 0.1 eV, or by 0.3 for an early metal's d and 0.7 for a metal's p."}, "notes": ["Our DFT code projects the states on free atoms' orbitals, made orthogonal by Löwdin's method, and our own script averages over energy, so counts and shares are approximate.", "A shell's centre is the mean energy of the middle 80% of its filled states, over all its element's atoms, and its marks are the means around their 10% and 90% points. Its count includes its share of the bonds, so a formally empty shell has one too.", "What a shell has below the lowest energy that is counted, as in the 2s bands of N, O and F, is left out, so its count can be short.", "Energies are from the valence-band top, and states are counted down to −12 eV, or −17 for Bi 6s. A shell may have gaps between its marks, so its centre is a mean and needn't be a level. Weight in a distant band can pull a mark far out, and the centre too.", "The shares of the highest filled and the lowest empty state are means over any states that are degenerate with them. Those within 0.3 eV can differ, since a flatter band nearby can outweigh that state.", "The rest of the states lies in shells that aren't named, such as most elements' outer s, or in no orbital, as between the atoms. Most metals' empty p shells aren't projected on, so their neighbours' counts and shares take in part of that weight.", "The d shell of Sc is wide enough to take in part of the neighbours' states, so its weight in the filled states can be too high.", "These states are calculated without spin–orbit coupling, which would split Bi 6p.", "The remaining notes are on the crystal's structure and ground state.", "With spin–orbit coupling a gap in r²SCAN is usually too narrow, so it needn't be nearer the real one than the gap without."], "structure": {"cell": {"a": 5.714, "c": 14.603}, "sites": [["Bi", "6c", 0, 0, 0.1378], ["Sc", "6c", 0, 0, 0.3538], ["O", "18f", 0.0296, 0.4152, 0.9178]], "relaxed_in": "r²SCAN", "starting_structure": "a calculated one from the Alexandria database"}, "values": {"filled_shells": {"Bi 6s": {"electrons_per_atom": 1.8, "centre_eV": -8.48, "lower_mark_eV": -9.9, "upper_mark_eV": -0.6}, "Bi 6p": {"electrons_per_atom": 1.3, "centre_eV": -4.15, "lower_mark_eV": -5.2, "upper_mark_eV": -2.3}, "Sc 3d": {"electrons_per_atom": 1.2, "centre_eV": -3.12, "lower_mark_eV": -5.1, "upper_mark_eV": -1.3}, "O 2p": {"electrons_per_atom": 5.0, "centre_eV": -2.75, "lower_mark_eV": -4.8, "upper_mark_eV": -1.1}}, "shares_within_0.3_eV_of_the_valence_band_top_percent": {"O 2p": 79, "Bi 6s": 14, "Bi 6p": 3, "Sc 3d": 3, "the rest": 2}, "shares_within_0.3_eV_of_the_conduction_band_bottom_percent": {"Bi 6p": 55, "O 2p": 14, "Sc 3d": 8, "Bi 6s": 5, "the rest": 18}, "shares_of_the_highest_filled_state_percent": {"O 2p": 78, "Bi 6s": 14, "Sc 3d": 4, "Bi 6p": 2, "the rest": 3}, "shares_of_the_lowest_empty_state_percent": {"Bi 6p": 55, "O 2p": 13, "Sc 3d": 7, "Bi 6s": 6, "the rest": 19}}, "ground_state": {"method": "r²SCAN", "program": "our DFT code", "energy_above_hull_meV_per_atom": 93, "magnetic_order": "none"}, "notes_on_the_results": {"notes": ["The remaining notes are on the crystal's structure and ground state.", "Another structure of this formula, one from the Materials Project in space group C2/c, lies 68 meV per atom below the crystal.", "Without spin–orbit coupling, a wide gap in r²SCAN of an oxide of Bi is typically within about 10% of the measured edge of absorption."]}, "run_times": {"this_property": ["Our DFT code, r²SCAN single point with density of states (10 atoms, 6×6×6 k-mesh, 12×12×12 k-mesh for the density of states): 8 s on 16 vCPUs (AMD EPYC)."]}}